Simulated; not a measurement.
{"formula": "C13H17NO2S", "space_group": "P-1", "property": "refractive index and optical absorption", "method": {"name": "r²SCAN+rVV10 by independent particles, moved to HSE06's gap, without excitons, local fields, phonons or spin–orbit coupling", "program": "dft", "known_error": "In our tests on three crystals of molecules or rare-gas atoms the refractive index was 6 to 9% too high, partly because their relaxed cells are denser than the measured ones."}, "notes": ["Local fields, which are strong in a molecule or a molecular ion, would lower the index most along its bonds, and can halve the birefringence, though they hardly changed a carbonate's.", "The onsets rest on HSE06's gap, which is too narrow in such crystals, and leave out excitons, which lower a real edge and so take back much of that error, or reverse it. In our two tests, that gap lay 0.3 and 0.4 eV above the measured edge of absorption.", "Coordinates of k are in the reciprocal axes of the conventional cell.", "The remaining notes are on the crystal's structure and ground state.", "In a crystal of molecules, the gap in r²SCAN+rVV10 was typically 35 to 45% narrower than by G₀W₀ in our tests."], "values": {"refractive_index_at_long_wavelengths": 1.76, "electronic_permittivity": 3.09, "refractive_index_at_589_nm": 1.81, "refractive_index_at_589_nm_by_polarisation": {"nearly perpendicular to the bc plane": 1.55, "at 25° from c": 1.83, "at 35° from b": 2.01}, "birefringence_at_long_wavelengths": 0.396, "birefringence_at_589_nm": 0.464, "abbe_number": 21, "onset_of_direct_absorption_at_1_per_μm_eV": 4.21, "onset_above_band_gap_eV": 0.05, "onset_of_direct_absorption_at_10_per_μm_eV": 4.23, "direct_absorption_at_589_nm_per_μm": 0, "efficiency_of_an_ideal_solar_cell_0.5_μm_thick_by_direct_absorption_percent": 0.0}, "structure": {"cell": {"a": 7.101, "b": 8.842, "c": 10.703, "alpha": 100.85, "beta": 100.81, "gamma": 107.01}, "sites": [["C", "2i", 0.2006, 0.4291, 0.2177], ["C", "2i", 0.2028, 0.5776, 0.2898], ["C", "2i", 0.2224, 0.2493, 0.0128], ["C", "2i", 0.2289, 0.4109, 0.0907], ["C", "2i", 0.2313, 0.7126, 0.2361], ["C", "2i", 0.2398, 0.8745, 0.3125], ["C", "2i", 0.2592, 0.5468, 0.038], ["C", "2i", 0.259, 0.695, 0.1091], ["C", "2i", 0.2563, 0.0136, 0.5242], ["C", "2i", 0.258, 0.8655, 0.6869], ["C", "2i", 0.2579, 0.8969, 0.8298], ["C", "2i", 0.2765, 0.3227, 0.6501], ["C", "2i", 0.2832, 0.491, 0.6348], ["H", "2i", 0.0671, 0.1774, 0.953], ["H", "2i", 0.1197, 0.769, 0.6242], ["H", "2i", 0.1414, 0.2625, 0.68], ["H", "2i", 0.1447, 0.4846, 0.5659], ["H", "2i", 0.1269, 0.9313, 0.8454], ["H", "2i", 0.1803, 0.3255, 0.2607], ["H", "2i", 0.1869, 0.5928, 0.3895], ["H", "2i", 0.2687, 0.1768, 0.077], ["H", "2i", 0.2478, 0.7848, 0.8608], ["H", "2i", 0.2821, 0.8004, 0.0685], ["H", "2i", 0.2821, 0.5346, 0.9396], ["H", "2i", 0.2946, 0.5693, 0.7297], ["H", "2i", 0.3193, 0.2644, 0.9448], ["H", "2i", 0.3907, 0.8362, 0.6683], ["H", "2i", 0.4143, 0.5501, 0.6003], ["H", "2i", 0.3976, 0.9935, 0.8906], ["H", "2i", 0.4114, 0.3289, 0.7215], ["O", "2i", 0.2447, 0.9891, 0.2614], ["O", "2i", 0.2645, 0.0165, 0.6492], ["N", "2i", 0.2434, 0.8807, 0.4424], ["S", "2i", 0.2667, 0.2007, 0.49]], "relaxed_in": "r²SCAN+rVV10", "starting_structure": "a measured one from the Crystallography Open Database"}, "ground_state": {"method": "r²SCAN+rVV10", "program": "dft", "energy_above_hull_meV_per_atom": 155, "magnetic_order": "none"}, "notes_on_the_results": {"notes": ["Every transition is moved up by 0.90 eV, which makes the least direct gap 4.21 eV, as in HSE06. The band gap in HSE06 is 4.15 eV, and without phonons nothing is absorbed between the two.", "The transition across r²SCAN+rVV10's least direct gap, at the zone-boundary point k = (0, 0.5, −0.5), is weak: its Kane energy 2|p|²/m is 0.57 eV, as a mean over polarisations. The first transition at that point whose mean Kane energy is 1 eV or more lies 0.47 eV higher. But absorption is strong just above that gap, so the transition across the least direct gap doesn't describe the edge.", "Some polarisation reaches 1 per μm at 4.21 eV, and at 4.39 eV all of them do, a spread of 0.19 eV. The first polarisation lies at 36° from b and the last at 35° from c, 88° apart.", "Up to 11 eV, the mean ε₂, smoothed by 0.1 eV, has 5 peaks, of which the lowest in energy and the most prominent are 3.8 at 4.5 eV, 2.3 at 5.5 eV, 3.0 at 6.4 eV and 2.4 at 10.3 eV."]}, "run_times": {"this_property": ["HSE06 single point with band energies (68 atoms, 12 k-points, bands at 6 k-points): 34 s on 32 vCPUs (Intel Xeon).", "r²SCAN+rVV10 single point with independent-particle optics (68 atoms, 36 k-points, 247 bands, k·p interpolation between the k-points): 44 s on 16 vCPUs (AMD EPYC).", "r²SCAN+rVV10 single point with independent-particle optics (68 atoms, 36 k-points, 1 k-point for the optics, 93 empty bands): 51 s on 16 vCPUs (Intel Xeon).", "Together these used 43 vCPU-minutes."]}}